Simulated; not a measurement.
{"formula": "WNi2Rh3", "space_group": "Cmmm", "property": "magnetocrystalline anisotropy and orbital moments", "method": {"name": "r²SCAN with spin–orbit coupling, in the projected form, by second variation, summed by tetrahedra", "program": "dft", "known_error": "On 20 ferromagnetic metals in our tests, given their measured structures and orders, it had the measured easy direction for 16 and the anisotropy constant within a factor of two for 10, but another order can reverse its sign. r²SCAN has no unique form for spins that can tilt. On 60 random magnets with small cells, in the DFT code but with smearing, older PAW data and coarser k-meshes, the spin–orbit part in its multicollinear form, which we trust less, differed from the projected form's by a median of 21%, and had the other sign for 6. In the projected form, second variation came within 10% of self-consistent runs for 56 of the 58 of those that had both."}, "notes": ["The anisotropy field is 2K/M, the magnetic hardness is √(K/μ₀M²), and the bound on the energy product is for a coercivity as large as that field.", "With so heavy an element, second variation can be a third off a self-consistent result.", "The anisotropy is for 0 K, and includes the dipolar energy. We haven't tested the orbital moments against measurements.", "An element's sites are numbered as they come in the structure.", "The remaining notes are on the crystal's structure and ground state.", "r²SCAN can give a metal moments that are too large, or that the real one lacks, and can choose the wrong order."], "values": {"anisotropy_constant_MJ_per_m3": 0.29, "anisotropy_energy_meV_per_magnetic_atom": 0.07, "easy_axis": "c", "hard_axis": "b", "direction_is_clear_of_the_k_point_error": true, "anisotropy_field_T": 2.8, "magnetic_hardness_parameter": 2.31, "bound_on_the_energy_product_kJ_per_m3": 13, "spin_magnetisation_T": 0.26, "orbital_moments_μB": {"spins along c": {"W": 0.012, "Ni": 0.044, "Rh1": 0.012, "Rh2": 0.011}, "spins along a": {"W": 0.005, "Ni": 0.041, "Rh1": 0.013, "Rh2": 0.014}}}, "structure": {"cell": {"a": 3.819, "b": 11.247, "c": 3.647}, "sites": [["W", "2a", 0, 0, 0], ["Ni", "4i", 0, 0.3382, 0], ["Rh", "2c", 0.5, 0, 0.5], ["Rh", "4j", 0, 0.168, 0.5]], "relaxed_in": "r²SCAN", "starting_structure": "a calculated one from the Alexandria database"}, "ground_state": {"method": "r²SCAN", "program": "dft", "energy_above_hull_meV_per_atom": 68, "magnetic_order": "ferromagnetic"}, "notes_on_the_results": {"notes": ["Spin–orbit coupling is added to the collinear state by second variation. In r²SCAN the spin moments within atomic spheres are W −0.06, Ni 0.60, Rh1 0.24, Rh2 0.26 μB.", "The easiest direction is c. Spins along a cost 0.070 meV per magnetic atom more, and along b, the hardest, 0.214. The barrier between the first two is K = 0.288 MJ/m³, to within about 0.040 from the k-points and how they are summed.", "In meV per magnetic atom, the energy along a less that along c is made of +0.070 from spin–orbit coupling in second variation with smearing, −0.001 from removing the smearing and +0.001 from the dipolar fields between the atoms (without a sample's shape). Half the change in each element's spin–orbit energy is W +0.098, Ni +0.070, Rh −0.113. That splits what two elements cause together equally between them, and would add up to the first part if second order were exact.", "Orbital moments are means over a site's atoms, projected on orthogonalised (Löwdin) atomic orbitals, in second variation, and positive where parallel to the atom's spin.", "The dipolar part is summed over the spin density of the run without spin–orbit coupling. It leaves out each atom's field on itself, taking an atom to be all the points that lie nearest to it.", "In its projected form, r²SCAN sees the spin density only along the direction that is being tested, so a tilt of the spins away from that direction has no exchange field.", "The finest k-mesh has 16,200 points. The directions' energies are summed on it by tetrahedra, which have no smearing but converge more slowly with the k-mesh. The density, the spin and orbital moments and the elements' shares have a Gaussian smearing of 0.1 eV. The PAW data and the cutoff, of 528 eV, are the defaults of the DFT code."]}, "run_times": {"this_property": ["r²SCAN single point (6 atoms, 600 k-points, spin-polarised): 27 s on 4 vCPUs (Intel Xeon).", "NumPy and SciPy, dipolar sum over the spin density: 3 s on 4 vCPUs (Intel Xeon).", "r²SCAN single point with force-theorem magnetic anisotropy, continued from the converged state, 2 runs (6 atoms, 600 k-points, spin-polarised): 3.4 min (4,800-point k-mesh for the non-self-consistent bands) and 7.0 min (16,200-point k-mesh for the non-self-consistent bands) on 4 vCPUs (Intel Xeon).", "Together these used 43 vCPU-minutes."]}}